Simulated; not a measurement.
{"formula": "Mg2TaN3", "space_group": "Cmc2_1", "property": "spontaneous polarisation and its reversal", "method": {"name": "r²SCAN, by the Berry phase along a path from a relaxed non-polar structure, at 0 K", "program": "The DFT code, with our own scripts for that structure, the path, the branch and the barrier", "known_error": "In our tests on 22 ferroelectric phases, the polarisation at 0 K was typically 28% from the one measured at finite temperature and usually too high, by half or more in all five with barriers under 5 meV per atom. At worst it was 6.6 times the measured one in SrBi₂Ta₂O₉ and 3.5 times in Sn₂P₂S₆, or 1.9 and 2.3 times other published values, which we took up only after seeing those misses. No measurement tests the barrier or the field."}, "notes": ["The polarisation is the change from the reference, a non-polar structure halfway to the reversed crystal, on the one branch that the Berry phase follows over 7 points of a path from there to the crystal, which are interpolated and not relaxed. It is the charge that this route carries, and one that moves other atoms, or turns whole molecules, can give another size or the opposite sign.", "The reference was relaxed with its symmetry held, and is given with its own axes, origin and order of sites.", "The shifts of the crystal's sites run from the reference to the crystal, and are measured from the mean of the N atoms.", "The ideal field comes from the path's steepest slope of the energy against the polarisation, with the whole crystal turning over at once. Real crystals switch at far lower fields, by moving the walls between domains, if they don't break down first.", "The search went on to far references, which take a large shear, or a shift of over 1.2 Å for some atom or 0.56 Å as a root mean square.", "Of four far references that were found, DFT was given only the nearest two.", "References were sought only in the crystal's primitive cell. An antipolar order that needs a larger cell wasn't tried, and could lie far lower, even below the crystal.", "The values leave out spin–orbit coupling.", "The remaining notes are on the crystal's structure and ground state.", "The gap in r²SCAN is typically 20 to 30% too narrow, by our tests."], "caution": "Some of these results are doubtful; see the notes after them.", "structure": {"cell": {"a": 10.123, "b": 5.94, "c": 5.259}, "sites": [["Mg", "8b", 0.1696, 0.1612, 0], ["Ta", "4a", 0, 0.3321, 0.4995], ["N", "4a", 0, 0.3498, 0.876], ["N", "8b", 0.1557, 0.176, 0.3994]], "relaxed_in": "r²SCAN", "starting_structure": "a calculated one from the Materials Project"}, "values": {"spontaneous_polarisation_μC_per_cm2": 101, "switching_barrier_upper_bound_meV_per_atom": 41.0, "polar_well_depth_upper_bound_meV_per_atom": -30.5, "ideal_switching_field_upper_bound_MV_per_cm": 10.2, "its_components_along_the_axes_μC_per_cm2": {"c": 101}, "quanta_between_branches_μC_per_cm2": {"c": 53.3}, "shifts_along_the_polarisation_Å": {"Mg": 0.57, "Ta": 0.57, "N1": -0.08, "N2": 0.04}, "reference_band_gap_eV": 2.34, "reference_energy_above_the_crystal_meV_per_atom": -30.5, "reference_structure": {"space_group": "Cmcm", "cell": {"a": 10.599, "b": 6.43, "c": 4.307}, "sites": [["Mg", "8g", 0.1721, 0.1577, 0.25], ["Ta", "4c", 0, 0.6746, 0.25], ["N", "4c", 0, 0.3554, 0.25], ["N", "8g", 0.1555, 0.8288, 0.25]]}}, "ground_state": {"method": "r²SCAN", "program": "dft", "energy_above_hull_meV_per_atom": 53, "magnetic_order": "none"}, "notes_on_the_results": {"notes": ["Barrier to reversal: at most 41.0 meV per atom, which is the rise out of the reference, since that lies lower. The crystal needs only 10.4 meV per atom, or less, to fall into it, over a hump at 30% of the way. The points between the two are interpolated and not relaxed, and another route could be easier.", "The path has a gap at every point that was calculated.", "A far one, in space group P2/m, lies 855 meV per atom above the crystal. It gives no polarisation, since it has no gap, or one under 0.15 eV, in r²SCAN (whose gaps are usually too narrow).", "The reference lies below the crystal, so the crystal is at best metastable.", "The remaining notes are on the crystal's structure and ground state.", "The crystal lies 53 meV per atom above another structure of this formula, one built by analogy with a form of Mg₂NbN₃, in space group C2/m."]}, "run_times": {"this_property": ["r²SCAN relaxation, 2 runs (12 atoms, 72 k-points): 9 s (2 steps) and 17 s (9 steps) on 4 vCPUs (AMD EPYC).", "r²SCAN relaxation, 5 runs (12 atoms): from 8 s (64 k-points, 11 steps) to 24 s (588 k-points, 2 steps) on 16 vCPUs (AMD EPYC), summing to 79 s.", "r²SCAN single point, 2 runs (12 atoms): 13 s (288 k-points) and 19 s (294 k-points) on 4 vCPUs (AMD EPYC).", "r²SCAN single point with band energies, 2 runs (12 atoms, 72 k-points): 10 s (bands at 21 k-points) and 15 s (bands at 85 k-points) on 4 vCPUs (AMD EPYC).", "r²SCAN single point with Berry-phase polarisation, 7 runs (12 atoms, 288 k-points): 15 to 27 s each on 4 vCPUs, summing to 2.2 min.", "The learned potential PET-OMat, screening of polarisation-switching paths (12 atoms, 4 paths): 27 s on 4 vCPUs (AMD EPYC).", "Together these used 37 vCPU-minutes."]}}